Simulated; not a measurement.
{"formula": "Ag2SnTe3", "space_group": "Cmc2_1", "property": "lattice thermal conductivity", "of": {"temperature_K": 300}, "method": {"name": "the phonons' Boltzmann equation with three-phonon, four-phonon and isotope scattering, and wave-like tunnelling between branches, on forces from r²SCAN+rVV10", "program": "The DFT code, phono3py 4.13 and FourPhonon 1.3, with our own scripts for the force constants", "known_error": "In our test of r²SCAN near 300 K on 7 crystals with such strongly damped phonons, it was typically a factor of 1.4 from the measured value, and mostly too low."}, "notes": ["The crystal is taken as perfectly ordered, and any mixing of its elements on one kind of site, as in a solid solution, would usually lower the conductivity, and greatly if their masses differ widely.", "The conductivity is a mean over directions, for the perfect lattice as it is at 0 K, whether or not that survives to this temperature.", "The force constants were fitted to the forces in 118 randomly displaced supercells, without the long-range forces of Born charges, for which the crystal's gap in r²SCAN+rVV10 is too narrow.", "The strongest bonds set the cubic forces' share, which says little of a loosely held atom.", "The carriers' medians are weighted by the heat that each mode carries, and that of the free path needn't be the product of the other two. These medians follow whichever modes still carry the heat, so more scattering can raise them.", "Branches are counted from the lowest at each wavevector.", "The phonons' mesh has 810 wavevectors, and a listed mode's share of the heat is that of all its equivalent wavevectors together. The modes nearest Γ also stand for the longer waves that the mesh misses, so their shares, and those of the lowest frequencies, depend on the mesh. The four-phonon rates are sampled at random, so the lifetime and share of a mode that is scattered mostly that way can be far off.", "Tunnelling between branches is in the conductivity, and is left out of the shares of the heat and of the medians.", "An element's sites are numbered in the order in which the structure lists them.", "Wavevectors q are in the reciprocal axes of the conventional cell.", "The values leave out spin–orbit coupling.", "The remaining notes are on the crystal's structure and ground state.", "The ground state's two gaps alone don't show whether spin–orbit coupling has inverted the bands.", "r²SCAN+rVV10 puts Cu's and Ag's filled d levels too high, so such a compound's gap is typically 0.6 to 1.1 eV too narrow, and can close.", "With spin–orbit coupling a gap in r²SCAN+rVV10 is usually too narrow, unless the bands are inverted, so it needn't be nearer the real one than the gap without."], "caution": "Some of these results are doubtful; see the notes after them.", "structure": {"cell": {"a": 13.549, "b": 7.816, "c": 7.472}, "sites": [["Ag", "8b", 0.1654, 0.1611, 0], ["Sn", "4a", 0, 0.3297, 0.4764], ["Te", "4a", 0, 0.3265, 0.8597], ["Te", "8b", 0.1693, 0.17, 0.369]], "relaxed_in": "r²SCAN+rVV10", "starting_structure": "a calculated one from the Open Quantum Materials Database"}, "values": {"conductivity_W_per_m_K": 0.62, "conductivity_by_axis_W_per_m_K": {"a": 0.64, "b": 0.55, "c": 0.67}, "isotopically_pure_conductivity_W_per_m_K": 0.62, "conductivity_in_100_nm_grains_W_per_m_K": 0.48, "conductivity_by_axis_within_one_100_nm_grain_W_per_m_K": {"a": 0.48, "b": 0.44, "c": 0.53}, "frequency_below_which_heat_is_carried_in_100_nm_grains_cm-1": {"50%": 28, "90%": 76}, "percent_of_heat_by_the_lowest_three_branches_in_100_nm_grains": 43, "lattice_thermal_diffusivity_mm2_per_s": 0.5, "isochoric_heat_capacity_MJ_per_m3_K": 1.23, "heat_carriers": {"median_free_path_nm": 18, "median_speed_km_per_s": 1.3, "median_lifetime_ps": 11, "percent_of_heat_capacity_that_carries_half_the_heat": 0.71}, "frequency_below_which_heat_is_carried_cm-1": {"50%": 20, "90%": 71}, "percent_of_heat_by_frequency_cm-1": {"0 to 10": 18, "10 to 20": 32, "20 to 30": 12, "30 to 40": 12, "40 to 50": 4, "50 to 60": 5, "60 to 70": 7, "70 to 80": 6, "over 80": 5}, "percent_of_heat_by_branch": {"1": 23, "2": 24, "3": 9, "4": 3, "5": 2, "6": 2, "7 to 36": 38}, "modes_that_carry_the_most_heat": [{"branch": 1, "at": "q = (1/5, 0, 0)", "equivalent_wavevectors": 2, "frequency_cm-1": 6, "speed_km_per_s": 1.3, "lifetime_ps": 190, "percent_of_heat": 2.9}, {"branch": 2, "at": "q = (0, 1/9, 1/9)", "equivalent_wavevectors": 4, "frequency_cm-1": 11, "speed_km_per_s": 1.5, "lifetime_ps": 67, "percent_of_heat": 2.4}, {"branch": 2, "at": "q = (1/5, 1/9, 1/9)", "equivalent_wavevectors": 8, "frequency_cm-1": 13, "speed_km_per_s": 1.5, "lifetime_ps": 40, "percent_of_heat": 2.4}, {"branch": 1, "at": "q = (1/5, 1/9, 0)", "equivalent_wavevectors": 4, "frequency_cm-1": 8, "speed_km_per_s": 1.2, "lifetime_ps": 95, "percent_of_heat": 2.3}, {"branch": 3, "at": "q = (1/5, 0, 0)", "equivalent_wavevectors": 2, "frequency_cm-1": 15, "speed_km_per_s": 3.0, "lifetime_ps": 27, "percent_of_heat": 2.2}, {"branch": 2, "at": "q = (1/5, 0, 1/9)", "equivalent_wavevectors": 4, "frequency_cm-1": 11, "speed_km_per_s": 1.5, "lifetime_ps": 57, "percent_of_heat": 2.1}, {"branch": 2, "at": "q = (1/5, 0, 0)", "equivalent_wavevectors": 2, "frequency_cm-1": 7, "speed_km_per_s": 1.4, "lifetime_ps": 120, "percent_of_heat": 2.1}, {"branch": 1, "at": "q = (0, 0, 1/9)", "equivalent_wavevectors": 2, "frequency_cm-1": 6, "speed_km_per_s": 1.1, "lifetime_ps": 170, "percent_of_heat": 2.0}], "heat_capacity_weighted_anharmonic_linewidth_percent_of_frequency": 6.8, "that_linewidth_without_four_phonon_scattering_percent": 4.5, "cubic_forces_at_classical_thermal_displacements_percent_of_harmonic": 25, "four_phonon_percent_of_heat_carrying_phonons_scattering": 35, "tunnelling_percent_of_conductivity": 15}, "ground_state": {"method": "r²SCAN+rVV10", "program": "dft", "energy_above_hull_meV_per_atom": 48, "magnetic_order": "none"}, "notes_on_the_results": {"notes": ["The conductivity would be 70% higher without four-phonon scattering, and 1% lower in the relaxation-time approximation.", "Our own correction for the longest sound waves, which phono3py's mesh samples poorly, gives 12% of the conductivity.", "The grains' walls are taken to scatter every phonon. The conductivity in grains includes 0.09 W/(m K) of tunnelling, which was calculated again with the walls' scattering added to the modes' widths. The values by axis within one grain include tunnelling.", "Tunnelling isn't calculated again for the mean values without four-phonon scattering and with one isotope of each element, but is held at 0.09 W/(m K).", "By the fitted force constants, the lowest optical mode at Γ is 18 cm⁻¹, moving the atoms mostly along a, with 46% of its kinetic energy on Ag and 45% on Te (27% on Te2 and 18% on Te1); and the lowest mode of the waves that double the cell, at q = (0, 0, 1/2), is 16 cm⁻¹, with 55% of its kinetic energy on Ag and 44% on Te (41% on Te2). Under 40 cm⁻¹ the fit can be off by tens of cm⁻¹, and can hide a weak instability. A mode can be low because its atoms are heavy, so these shares needn't show which atom is held most loosely.", "At 300 K its phonons are strongly damped. Heat then also shifts their frequencies, which is left out, and can change the value by a third or more.", "A separate calculation of its harmonic spectrum, by frozen waves, found no imaginary mode at its own wavevectors.", "The remaining notes are on the crystal's structure and ground state.", "Another structure of this formula, one built by analogy in space group Cc, lies 9 meV per atom below the crystal."]}, "run_times": {"this_property": ["Drawing of randomly displaced supercells: 2 s on 4 vCPUs (AMD EPYC).", "r²SCAN+rVV10 single point, 122 runs: from 20 s (36 atoms, 24 k-points) to 2.5 min (60 atoms, 18 k-points) on 16 vCPUs, summing to 1.9 h.", "phono3py and FourPhonon, phonon Boltzmann transport with three-phonon scattering and randomly sampled four-phonon processes, after a fit of force constants to given forces (12 atoms, 810 three-phonon q-points): 3.3 min on 16 vCPUs (AMD EPYC).", "Together these used 31 vCPU-hours."]}}